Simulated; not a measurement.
{"formula": "LaMn2GeSi", "space_group": "I4mm", "property": "magnetic moments under pressure", "method": {"name": "r²SCAN, from cells of slightly less and more volume with the shape and atoms relaxed, at 0 K", "program": "dft", "known_error": "In our tests of r²SCAN on three strongly magnetic metals, the net moment's fall with pressure was within 12% of the measured one in two of them, but three times too small in YFe₂, and in 29 crystals whose d ln m/d ln V was 1 or more, another meta-GGA found no magnetic order in half, and typically differed by a factor of two in the rest."}, "notes": ["r²SCAN can give V, Cr or Mn moments that are too large, or that the real metal lacks, and may then make it far too soft. In one test, on ten metals in which a third or more of the atoms were of those elements and had at least 1 μB, three bulk moduli were 24 to 43% below the measured ones, and the rest within 18%.", "The remaining notes are on the crystal's structure and ground state.", "r²SCAN can give a metal moments that are too large, or that the real one lacks, and can choose the wrong order.", "r²SCAN's large moments on Mn made several metals' volumes over 5% too large in our tests."], "caution": "The crystal's structure or ground state is in some doubt; see the notes after the results.", "values": {"log_moment_slope_with_log_volume": 0.6, "hydrostatic_bulk_modulus_GPa": 82.3}, "structure": {"cell": {"a": 4.208, "c": 10.798}, "sites": [["La", "2a", 0, 0, 0], ["Mn", "4b", 0, 0.5, 0.2468], ["Ge", "2a", 0, 0, 0.3817], ["Si", "2a", 0, 0, 0.6206]], "relaxed_in": "r²SCAN", "starting_structure": "a calculated one from the Open Quantum Materials Database"}, "ground_state": {"method": "r²SCAN", "program": "dft", "energy_above_hull_meV_per_atom": 2, "magnetic_order": "antiferromagnetic"}, "notes_on_the_results": {"notes": ["With 2% less and more volume (steps of 0.02 in ln V), and the shape and atoms relaxed, in the same magnetic order, the pressure changes by +1.72 and −1.58 GPa, which is a bulk modulus of 82.3 GPa. Each 1% of volume changes a by 0.31% and c by 0.38%.", "The integral of the spin density's size, which is 1.68 μB per atom, changes by −1.23% when squeezed and by +1.17% when stretched, so d ln m/d ln V is 0.60.", "The remaining notes are on the crystal's structure and ground state.", "In its magnetic order, a distortion shifts atoms by up to 0.03 Å, which is averaged out in the structure that is given."]}, "run_times": {"this_property": ["r²SCAN relaxation in a fixed cell, 5 runs (20 atoms, 288 k-points, spin-polarised): from 56 s (2 steps) to 83 s (4 steps) on 16 vCPUs (AMD EPYC), summing to 5.6 min."]}}